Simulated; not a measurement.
{"formula": "Cu3Zn", "space_group": "I4/mmm", "property": "relaxed structure and formation energy", "method": {"name": "r²SCAN", "program": "dft", "known_error": "On alloys and other crystals with few anions or none in our tests, it missed measured formation enthalpies by 0.05 eV per atom and volumes by 1.5% on average. Its competing phases and elements may have used any of our builds. Put on one zero, their energies agreed within 0.13 meV per atom in nine of ten, but about one magnetic run in fifty ended in another state."}, "notes": ["A learned potential took the relaxation's first steps, and DFT finished it. No distortion of lower symmetry was looked for, except any that an order of spins or orbitals brings, so the crystal may be unstable against one.", "The hull is built from a list of measured and predicted phases of these elements, in the same method. Most of those were relaxed by a learned potential and then loosely by DFT, which in a few left the potential's cell as it was.", "In our tests the cohesive energies of 22 transition metals missed by 0.4 eV per atom on average, and a compound carries its elements' errors in proportion.", "The states at the Fermi level are averaged over about 0.1 eV.", "A label such as Cu1 counts that element's sites, in the structure's order.", "The formation energy is relative to fcc Cu and hcp Zn."], "values": {"formation_energy_eV_per_atom": -0.074, "energy_above_hull_meV_per_atom": 0, "cohesive_energy_eV_per_atom": 3.36, "band_gap_eV": 0.0, "states_at_fermi_level_per_eV_per_atom": 0.27, "unenhanced_sommerfeld_coefficient_mJ_per_K2_per_mol_of_atoms": 0.65, "density_g_per_cm3": 8.92, "volume_Å3_per_atom": 11.91, "magnetic_order": "none", "dimensions_of_bonding": 3, "is_polar": false, "nearest_neighbours_Å": {"Cu–Cu": 2.56, "Cu–Zn": 2.56}, "neighbours": {"Cu1": "8 Cu at 2.56 Å and 4 Zn at 2.57 Å [cuboctahedron]", "Cu2": "8 Cu (4 at 2.56 and 4 at 2.57 Å) and 4 Zn at 2.56 Å [cuboctahedron]", "Zn": "12 Cu (8 at 2.56 and 4 at 2.57 Å) [cuboctahedron]"}, "shortest_distances_of_other_pairs_Å": {"Zn–Zn": 3.63}, "lowest_mixture_of_other_formulas": [{"formula": "Cu8Zn3", "space_group": "C2/m", "share_of_atoms": 0.733, "formation_energy_eV_per_atom": -0.076, "structure_is_from": "Alexandria"}, {"formula": "Cu13Zn3", "space_group": "P-6m2", "share_of_atoms": 0.267, "formation_energy_eV_per_atom": -0.055, "structure_is_from": "Alexandria"}], "energy_above_that_mixture_meV_per_atom": -3}, "measured": ["Measured on Cu3Zn (phase not stated): formation enthalpy -30.1 kJ/mol, or -0.0781 eV/atom (298 K).", "Measured on Cu3Zn (phase not stated): formation enthalpy -30.1 kJ/mol (298 K)."], "structure": {"cell": {"a": 3.634, "c": 7.218}, "sites": [["Cu", "2a", 0, 0, 0], ["Cu", "4d", 0, 0.5, 0.25], ["Zn", "2b", 0, 0, 0.5]], "relaxed_in": "r²SCAN", "before_relaxation": {"source": "a calculated one from the Alexandria database", "space_group": "I4/mmm", "cell": {"a": 3.696, "c": 7.283}, "sites": [["Cu", "2a", 0, 0, 0], ["Cu", "4d", 0, 0.5, 0.25], ["Zn", "2b", 0, 0, 0.5]]}}, "notes_on_the_results": {"notes": ["Another structure of this formula, one built by analogy with a form of Ag₃Zn, in space group Pm-3m, lies 2 meV per atom below the crystal, which counts as a tie, and has nearly the same volume.", "No lower state came from starting with parallel spins."]}, "run_times": {"relaxation_and_ground_state": ["The learned potential PET-MAD, first guess at the structure, which DFT may not use (4 atoms): 13 s on 4 vCPUs (AMD EPYC).", "r²SCAN single point, 4 runs (4 atoms): from 6 s (800 k-points, light settings) to 8 s (800 k-points, spin-polarised, light settings) on 4 vCPUs (Intel Xeon), summing to 29 s.", "r²SCAN relaxation (4 atoms, 800 k-points, 7 steps): 15 s on 4 vCPUs (Intel Xeon).", "r²SCAN relaxation (4 atoms, 4,500 k-points, 8 steps): 15 s on 16 vCPUs (Intel Xeon).", "r²SCAN single point with band energies (4 atoms, 972 k-points, bands at 392 k-points): 11 s on 4 vCPUs (Intel Xeon).", "Together these used 8.5 vCPU-minutes."]}}